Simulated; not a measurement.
{"formula": "Mg3Zn4", "space_group": "P6_3/m", "property": "optical response and colour of a metal", "method": {"name": "r²SCAN", "program": "dft", "known_error": "In our tests on 21 metals, its reflectance near 633 nm missed the measured one by 4 percentage points in the median, but by 19 to 28 in copper, TiN and AuAl₂, and in an earlier test by 38 in VN."}, "notes": ["The spectrum is that of independent particles, without local fields or spin–orbit coupling. The free electrons' damping isn't calculated, but taken as 0.1 eV. The transitions between bands are smeared by 0.1 eV, and their lifetimes, which would smooth peaks and dips, are left out.", "A reflectance is a flat surface's at normal incidence, and the colour is that of its mirror reflection in daylight. They and ε are means over polarisations. The film is free-standing and has that mean ε, and the sunlight is AM1.5G. The sphere is far smaller than the wavelength, and a value for a range is a mean over photon energy.", "The lowest plasmon is taken as the first energy at which ε₁ rises through zero with an ε₂ under 2, or under 5 if that zero is sharp. The strongest peak of energy loss can lie far higher. Over 8 eV ε₁ often grazes zero, so the plasmon can be many eV wide, and another zero could have counted. Its energy hasn't been tested against measurement."], "values": {"unscreened_plasma_energy_of_free_electrons_eV": 6.02, "least_unscreened_plasma_energy_over_polarisations_eV": 5.84, "polarisation_of_plasmon_and_onset": "none, as they are those of the mean ε", "lowest_plasmon_eV": 11.91, "interband_onset_eV": null, "reflectance_percent": {"450 nm": 85, "550 nm": 85, "633 nm": 85, "650 nm": 85}, "permittivity_at_633_nm": {"ε1": -38, "ε2": 24}, "interband_ε2": {"0.5 eV": 156, "0.75 eV": 118, "1 eV": 80, "1.25 eV": 72, "1.5 eV": 53, "2 eV": 22, "3 eV": 6.9, "5 eV": 1.2}, "plasmonic_quality_−ε1/ε2_at_633_nm": 1.6, "colour_CIELAB": {"L*": 94, "a*": 0, "b*": 0, "C*": 0}, "sunlight_absorbed_by_an_opaque_piece_percent": 16, "daylight_through_a_10_nm_film_percent": 13, "width_of_hyperbolic_range_eV": 0.0, "absorption_of_a_small_sphere_in_water_um2_per_um3": {"400 to 700 nm": 5.3, "700 to 1350 nm": 1.5}, "mean_interband_ε2_from_800_to_2500_nm": 90}, "structure": {"cell": {"a": 7.771, "c": 4.534}, "sites": [["Mg", "6h", 0.4561, 0.0964, 0.25], ["Zn", "2c", "1/3", "2/3", 0.25], ["Zn", "6h", 0.0511, 0.8254, 0.25]], "relaxed_in": "r²SCAN", "starting_structure": "a calculated one from the Open Quantum Materials Database"}, "ground_state": {"method": "r²SCAN", "program": "dft", "energy_above_hull_meV_per_atom": 99, "magnetic_order": "none"}, "notes_on_the_results": {"notes": ["The free electrons' plasma energy is 6.02 eV (5.8 across c and 6.3 along c). With the transitions between bands, the lowest plasmon lies at 11.91 eV, where the mean ε₁ rises through zero and ε₂, with the free electrons' part, is 0.42.", "The mean ε₂ of the transitions between bands is already over 1 at 0.3 eV, the lowest energy that is looked at, so no onset is given. A clear window, in which it stays under 1 just above the plasmon, is looked for only where the plasmon lies under 5 eV.", "The absorption of a small sphere of it in water has no strong, clear peak between 0.5 and 5 eV, but rises to 96 μm² per μm³ by 5 eV. The sphere's plasmon needs ε₁ near −3.5 and a small ε₂."]}, "run_times": {"this_property": ["r²SCAN single point with independent-particle optics (14 atoms, 360 k-points, 151 bands, k·p interpolation between the k-points): 4.4 min on 4 vCPUs (Intel Xeon)."]}}